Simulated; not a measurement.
{"formula": "Li2CaH4", "space_group": "I4_1/amd", "property": "refractive index and optical absorption", "method": {"name": "r²SCAN by independent particles, moved to HSE06's gap, without excitons, local fields, phonons or spin–orbit coupling", "program": "dft", "known_error": "In our tests on 54 crystals with direct gaps over 1.2 eV, it missed the refractive index measured below the gap by 3% on average, while Abbe numbers were about a quarter too high, and absorption near the edge was often only half the measured."}, "notes": ["The onsets share the error of HSE06's gap. In our tests on 150 semiconductors to which it gave 1 to 4 eV, HSE06 missed the measured gap by 0.3 eV on average, and was up to about 1 eV too narrow in ionic ones.", "The remaining notes are on the crystal's structure and ground state.", "The gap in r²SCAN is typically 20 to 30% too narrow, by our tests."], "structure": {"origin_choice": 2, "cell": {"a": 6.712, "c": 6.523}, "sites": [["Li", "8c", 0, 0, 0], ["Ca", "4b", 0, 0.25, 0.375], ["H", "16h", 0, 0.0729, 0.7027]], "relaxed_in": "r²SCAN", "starting_structure": "a calculated one from the Alexandria database"}, "values": {"refractive_index_at_long_wavelengths": 1.87, "electronic_permittivity": 3.48, "refractive_index_at_589_nm": 1.94, "refractive_index_at_589_nm_by_polarisation": {"across c": 1.96, "along c": 1.89}, "birefringence_at_long_wavelengths": 0.045, "birefringence_at_589_nm": 0.071, "abbe_number": 16, "onset_of_direct_absorption_at_1_per_μm_eV": 3.48, "onset_above_band_gap_eV": 0.32, "onset_of_direct_absorption_at_10_per_μm_eV": 3.91, "direct_absorption_at_589_nm_per_μm": 0, "efficiency_of_an_ideal_solar_cell_0.5_μm_thick_by_direct_absorption_percent": 1.2}, "ground_state": {"method": "r²SCAN", "program": "dft", "energy_above_hull_meV_per_atom": 55, "magnetic_order": "none"}, "notes_on_the_results": {"notes": ["Every transition is moved up by 0.59 eV, which makes the least direct gap 3.48 eV, as in HSE06. The band gap in HSE06 is 3.16 eV, and without phonons nothing is absorbed between the two.", "The transition across r²SCAN's least direct gap, at Γ, is allowed: its Kane energy 2|p|²/m is 3.90 eV, as a mean over polarisations (5.8 across c and 0.00 along c). That is summed over the 2 transitions within about 0.03 eV of the lowest.", "Some polarisation reaches 1 per μm at 3.48 eV, and at 4.54 eV all of them do, a spread of 1.07 eV. By axis, it is first reached at 3.48 eV across c and 4.54 eV along c.", "Up to 10 eV, the mean ε₂, smoothed by 0.1 eV, has peaks of 2.6 at 5.4 eV, 6.2 at 7.3 eV and 3.6 at 9.4 eV.", "Sunlight (AM1.5G) offers 1.2 mA/cm² above the band gap of 3.16 eV, of which a film 500 nm thick on a mirror, with no reflection at its front, absorbs 0.5 by direct transitions. With only the radiative loss of a perfect absorber with that gap, a film's efficiency would be 1.2%. With so indirect a gap a real film also absorbs with a phonon's help, as silicon does, and could be far more efficient."]}, "run_times": {"this_property": ["HSE06 single point with band energies (14 atoms, 4×4×4 k-mesh, bands at 2 k-points): 13 s on 16 vCPUs (Intel Xeon).", "r²SCAN single point with independent-particle optics (14 atoms, 5×5×5 k-mesh, 66 bands, k·p interpolation between the k-points): 32 s on 4 vCPUs (Intel Xeon).", "r²SCAN single point with independent-particle optics (14 atoms, 5×5×5 k-mesh, 1 k-point for the optics, 31 empty bands): 8 s on 4 vCPUs (Intel Xeon).", "Together these used 6.1 vCPU-minutes."]}}